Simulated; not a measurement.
{"formula": "BaY2Te4", "space_group": "Pnma", "property": "point defect", "of": {"defect": "Mg on Y's site", "site": ["Y", "4c", 0.059, 0.25, 0.3906]}, "method": {"name": "HSE06 supercell at one k-point, with the atoms held where r²SCAN+rVV10 left them after a search in PBEsol, and corrected for its size", "program": "VASP 6.6.1, with our DFT code for the band gap and the permittivities, and pydefect 0.10.1 for the correction"}, "notes": ["Only the nearest neighbours are listed, so longer bonds may be left out.", "A shallow level's depth isn't the hybrid's own, since the model takes its mass and permittivity from the study in r²SCAN.", "The remaining notes are on the crystal's structure and ground state.", "Without spin–orbit coupling, a narrow gap in r²SCAN+rVV10 of a compound of Sb, Te, Hg or Tl can be too wide as well as too narrow.", "With spin–orbit coupling a gap in r²SCAN+rVV10 is usually too narrow, so it needn't be nearer the real one than the gap without."], "caution": "Some of these results are doubtful; see the notes after them.", "values": {"host_band_gap_eV": 1.41, "stable_charges": [0, -1], "transition_levels": [{"charges": "0/-1", "above_valence_band_eV": 0.03, "below_conduction_band_eV": 1.38, "kind": "shallow acceptor"}]}, "structure": {"cell": {"a": 13.708, "b": 4.458, "c": 16.193}, "sites": [["Ba", "4c", 0.2385, 0.25, 0.1695], ["Y", "4c", 0.059, 0.25, 0.3906], ["Y", "4c", 0.0815, 0.25, 0.9036], ["Te", "4c", 0.0914, 0.25, 0.5765], ["Te", "4c", 0.2956, 0.25, 0.8387], ["Te", "4c", 0.3723, 0.25, 0.5292], ["Te", "4c", 0.4726, 0.25, 0.284]], "relaxed_in": "r²SCAN+rVV10", "starting_structure": "a measured one from the Crystallography Open Database"}, "ground_state": {"method": "r²SCAN+rVV10", "program": "our DFT code", "energy_above_hull_meV_per_atom": 0, "magnetic_order": "none"}, "notes_on_the_results": {"notes": ["Charges from +1 to −1 were calculated, in a supercell of 84 atoms whose images lie 13.4 Å apart. There, at one mean-value k-point, away from Γ, VASP relaxed ten defect structures with PBEsol, and then, with r²SCAN+rVV10, the best at each charge that the defect held. A relaxation stops, often at its first step in the second functional, once it is predicted to gain under 4 meV more in the first or 8 meV in the second, and that gain is counted. One that runs out of steps may have up to 50 meV left. The size correction (after Kumagai and Oba) uses a static permittivity of 14.2 to 15.8 by axis. Of two sites it is on the one that is lowest at a charge of −1, by 0.09 eV in PBEsol. Its other charges were started only there, and on another site its levels may differ.", "VASP then ran HSE06 on four of the defect's structures and on the perfect cell, with the atoms held. Those are the states that were stable in r²SCAN or might become so, and the hybrid hasn't tested any other charge. The valence-band top is the perfect cell's highest level, moved by r²SCAN's step from its k-point to the true top, and the gap of 1.4 eV is HSE06's by our DFT code. These values leave out spin–orbit coupling, which narrows the ground state's gap by 0.20 eV.", "As the Fermi level rises through the gap, the defect's charge goes from 0 to −1. (0/−1) is shallow: no deeper state of its hole was found, and a hydrogen-like model with a calculated band mass of 0.52 free-electron masses binds it by roughly 0.032 eV. No positive state was found to be stable in the gap (though the crossing (+1/−1) lies only 0.08 eV inside the valence band).", "Counting from the valence-band top, the study from r²SCAN+rVV10's energies, in the same gap, has (0/−1) shallow, about 0.032 eV from the valence-band top by a hydrogen-like model.", "At a charge of −1, it has 6 Te at 2.95 to 3.09 Å, where Y had 6 Te at 3.04 to 3.11 Å.", "These further numbers aren't settled. Another state at a charge of 0 isn't counted, since some of the charge is in a band. If it is counted, then by HSE06's own states, at +1, 0 and −1, (0/−1) lies 0.03 eV inside the valence band. The energy of so spread a hole depends on the cell. At its one k-point, the perfect crystal's highest filled level lies 0.19 eV below the valence-band top, and the hole gains up to 0.04 eV by exchange with itself.", "The remaining notes are on the crystal's structure and ground state.", "The ground state's band edges weren't searched for again with spin–orbit coupling, so its gap with that may be too wide."], "on_the_method": {"known_error": "Only two deep acceptors' levels were checked, which were 0.06 and 0.13 eV deeper than measured."}}, "run_times": {"this_property": ["Our DFT code, r²SCAN single point (28 atoms, 12 k-points): 37 s on 4 vCPUs (AMD EPYC).", "Our DFT code, r²SCAN single point (28 atoms, 60 k-points): 29 s on 16 vCPUs (AMD EPYC).", "Our DFT code, r²SCAN single point with band energies, 2 runs (28 atoms, 12 k-points): 16 s (bands at 7 k-points) and 62 s (bands at 76 k-points) on 16 vCPUs (AMD EPYC).", "Our DFT code, HSE06 single point with band energies (28 atoms, 6 k-points, bands at 2 k-points): 6.2 min on 32 vCPUs (Intel Xeon).", "Our DFT code, r²SCAN single point with band energies (28 atoms, 24 k-points, bands at 4 k-points): 62 s on 4 vCPUs (Intel Xeon Platinum 8259CL).", "Our DFT code, r²SCAN DFPT Γ-point phonons, permittivity and Born charges with their ground state (28 atoms, 24 k-points, further k-points of its own for the field's response): 13 s on one H100 GPU.", "pydefect, finite-size charge corrections, 17 runs: 2 to 5 s each on 4 vCPUs (AMD EPYC), summing to 49 s.", "Its runs, timed or not, include those on the perfect crystal, and the semilocal search for the defect's structures."]}}